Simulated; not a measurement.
{"material": "amorphous SiO₂/largely crystalline HfO₂ with an oxide layer of 50% Mo and 50% Ti", "family": "dipole layers between amorphous silica and largely crystalline hafnia", "design": {"dopant": "Mo", "codopant": "Ti", "share": 50}, "added_cations_1e14_per_cm2": {"Mo": 3.63, "Ti": 3.63}, "method": "Learned potentials made this structure. NEP89 quenched the two films, and PET-MAD relaxed them, and then, with every mass set to 25 u, melted the middle of the stack at 5000 K, held it at 3200 K for 4.5 ps, cooled it to 1400 K in 9 ps and then to 100 K, and relaxed it. r²SCAN at 500 eV (PAW, Γ point, dipole correction) then relaxed it for up to 12 steps, towards 0.12 eV/Å. Atoms tagged 0 stayed where the potentials put them, and those tagged 2 moved as one body. The undoped stacks' and crystalline oxides' values were calculated beforehand in the DFT code, with the same PAW files. A threshold shift is the vacuum step of a blank, which is the same stack with a layer of HfO₂, less this stack's.", "check_against_measurements": "This method missed its check: for six elements, differences between mean shifts were 0.32 V off, where 0.25 was allowed and predicting no change gives 0.44. That supports a large change's direction, and not its size. The other quantities are unchecked. No measured shift was compared for Mo. Measured with Ti alone, in other stacks: about +0.25 V for 1 nm of its oxide (Maeng et al., Applied Physics Letters 96, 082905, 2010).", "limits": "There is no silicon channel, gate metal or fixed charge, and the layer was put at the interface by hand. The potentials have no explicit long-range electrostatics. PET-MAD's energies favour large dipoles more than r²SCAN's do, so it probably exaggerates differences between layers. The slab's free faces can set its gap. The melt's height is fixed by an assumed volume for each oxide, which the added thickness mostly repeats.", "note": "This is one small glass. Its step scatters from glass to glass by 0.6 to 1.2 V, depending on the layer, so only the mean of many is a prediction. A state's shares are as the DFT code divides it among the atoms, and another division would give other shares.", "zero_of_the_shifts": "The blank only adds HfO₂ to HfO₂, which should shift nothing, yet its vacuum step lies 0.26 ± 0.05 V from that of the stack with no layer, for an unknown cause. So the zero of these shifts is unsure by about that much, and those from the blank were mostly more negative than the measured ones.", "threshold_shift_of_all_cells_V": {"mean": -0.268, "standard_error": 0.067, "cells": 127, "mean_from_the_stack_with_no_layer": -0.002}, "r2SCAN": {"vacuum_step_hafnia_less_silica_eV": -1.385, "slab_gap_eV": 2.205, "highest_filled_state_shares": {"O": 0.95, "Si": 0.0, "Hf": 0.05, "Ti": 0.0, "Mo": 0.0}, "lowest_empty_state_shares": {"O": 0.38, "Si": 0.0, "Hf": 0.03, "Ti": 0.02, "Mo": 0.57}, "threshold_shift_V": -0.242, "largest_force_left_eV_per_angstrom": 0.113, "dopants": {"Mo": {"effective_coordination_number": 4.48, "oxygen_bond_angstrom": 1.826, "share_of_its_oxygens_on_Si": 0.0, "share_of_its_oxygens_on_Hf": 0.74}, "Ti": {"effective_coordination_number": 4.59, "oxygen_bond_angstrom": 1.909, "share_of_its_oxygens_on_Si": 0.41, "share_of_its_oxygens_on_Hf": 0.59}}, "Si_O_Si_bridges": 42, "oxygens_on_one_Si": 12, "O_O_bonds": 0}, "structure_from_the_learned_potentials": {"cell_angstrom": [10.5, 10.5, 30.0], "elements": "O O O Si O Si Si Si O O O O O O Si O Si Si O O O O O O Si O Si O O Si Si Si O Si O O O Si Si O O O O O O O O Si O O O Si O Si O O O O O O Si O Si O Si O Si O Si O Si O O O O O O O Hf O O O O O O Hf Hf Hf O Hf O Hf O O Hf O O O O O O O O O O Hf O O Hf O O O O Hf O Hf Hf O O O O Hf O Hf O O Hf O O O Hf Hf O O Hf Hf Hf Hf O Hf Hf O O Hf Ti O O Mo O O Mo O O O O Ti O Mo O O O O O Mo Ti O O O Ti O O O", "tags": "1010001111111110011110001100010101011111001110111010111000000010011100001121121121221222111112221212112112221122111122222121122111112122222122211111111111111111111111111111", "positions_angstrom": [[5.453, 7.593, 11.55], [4.009, 0.845, 5.931], [0.826, 4.315, 12.768], [4.506, 9.771, 6.046], [3.148, 3.468, 6.398], [2.521, 4.906, 6.995], [2.953, 4.865, 9.908], [9.141, 2.958, 9.424], [4.771, 9.947, 12.426], [9.261, 5.12, 11.383], [8.75, 2.52, 13.832], [9.033, 0.623, 11.901], [1.431, 5.231, 10.379], [1.972, 6.795, 15.383], [5.54, 3.134, 12.409], [4.399, 2.02, 8.291], [7.486, 9.611, 6.237], [4.059, 2.067, 9.961], [3.102, 0.943, 13.614], [3.311, 0.806, 10.733], [7.32, 9.223, 12.196], [7.993, 0.663, 6.096], [10.472, 0.589, 6.48], [8.596, 8.468, 5.823], [5.852, 9.149, 11.551], [6.898, 5.689, 10.304], [9.773, 7.464, 6.379], [3.448, 8.718, 5.334], [9.188, 4.302, 8.508], [3.299, 0.066, 12.196], [3.411, 1.947, 6.993], [7.729, 4.588, 11.136], [0.634, 7.739, 5.489], [9.336, 1.072, 13.445], [2.069, 1.305, 7.652], [2.112, 9.445, 12.274], [9.993, 8.805, 12.456], [8.795, 9.528, 11.643], [0.274, 4.416, 11.251], [5.958, 2.176, 13.724], [2.666, 6.396, 6.286], [0.243, 10.16, 8.876], [8.894, 8.962, 10.115], [3.011, 3.274, 10.131], [6.732, 4.244, 12.379], [9.349, 5.873, 6.306], [5.836, 9.766, 10.029], [0.963, 8.298, 11.978], [0.852, 8.064, 10.359], [8.902, 1.745, 8.374], [5.331, 2.413, 10.95], [9.834, 4.478, 7.02], [4.199, 5.634, 10.608], [1.492, 8.228, 15.951], [10.456, 3.026, 10.401], [1.863, 9.152, 7.175], [10.144, 7.732, 7.956], [6.03, 9.548, 5.464], [9.42, 3.087, 6.214], [0.948, 4.583, 7.168], [9.185, 1.55, 6.774], [3.348, 5.159, 8.352], [5.526, 6.536, 10.34], [7.209, 9.273, 7.8], [2.166, 7.961, 6.06], [4.131, 3.608, 13.041], [10.275, 8.666, 9.296], [7.847, 3.17, 10.349], [1.078, 0.036, 7.536], [4.611, 9.432, 7.643], [5.838, 8.989, 8.598], [5.655, 7.423, 8.986], [0.667, 4.268, 20.921], [8.301, 4.614, 20.344], [1.728, 4.288, 24.613], [1.287, 3.868, 15.444], [1.673, 0.568, 18.85], [4.167, 0.779, 24.663], [7.203, 9.474, 20.541], [2.67, 1.622, 16.052], [1.763, 2.541, 22.656], [3.051, 3.843, 20.561], [1.727, 0.788, 24.609], [6.98, 7.782, 24.614], [0.596, 0.695, 21.132], [5.605, 4.282, 23.14], [0.356, 4.285, 23.138], [8.273, 6.031, 24.238], [5.831, 0.898, 21.081], [7.946, 2.323, 20.663], [5.101, 10.438, 16.766], [9.898, 7.898, 18.951], [0.587, 8.132, 17.278], [4.17, 4.281, 24.664], [5.604, 0.78, 23.141], [9.418, 0.784, 24.665], [9.744, 2.55, 19.73], [1.765, 9.533, 22.655], [0.467, 1.071, 13.656], [9.42, 4.283, 24.663], [8.983, 6.093, 18.017], [0.584, 8.464, 20.468], [9.736, 2.536, 22.848], [7.764, 1.212, 16.692], [4.478, 7.094, 14.253], [8.271, 9.531, 24.239], [9.741, 9.536, 22.85], [4.488, 2.531, 22.85], [4.127, 2.652, 14.824], [5.716, 6.404, 18.939], [7.015, 6.033, 22.654], [9.739, 6.033, 22.844], [3.083, 7.045, 20.704], [4.73, 2.412, 20.345], [8.243, 7.685, 20.241], [9.856, 4.498, 19.148], [8.27, 2.533, 24.24], [4.49, 9.53, 22.847], [7.016, 9.527, 22.657], [6.979, 4.285, 24.61], [1.729, 7.782, 24.607], [9.264, 9.633, 16.171], [1.766, 6.03, 22.651], [3.212, 0.122, 17.661], [5.621, 2.39, 16.173], [4.49, 6.031, 22.847], [0.354, 0.786, 23.14], [3.496, 9.156, 19.123], [6.651, 2.368, 19.106], [3.139, 1.208, 20.802], [2.034, 9.829, 20.534], [1.413, 2.301, 20.346], [9.421, 7.781, 24.66], [9.044, 9.48, 18.188], [0.357, 7.782, 23.135], [5.608, 7.78, 23.14], [3.021, 6.03, 24.236], [3.02, 2.532, 24.239], [4.17, 7.78, 24.664], [6.849, 6.066, 20.54], [3.021, 9.529, 24.238], [7.013, 2.531, 22.657], [6.977, 0.782, 24.61], [8.321, 6.014, 16.108], [4.17, 7.272, 18.964], [0.507, 9.22, 15.011], [0.692, 6.08, 19.383], [0.717, 2.847, 16.728], [9.844, 5.832, 14.799], [7.595, 4.137, 15.555], [2.245, 5.517, 20.295], [5.742, 4.216, 21.014], [5.811, 7.876, 21.044], [8.424, 0.471, 20.848], [3.126, 5.617, 18.742], [7.382, 2.5, 15.101], [8.367, 7.97, 15.849], [6.191, 1.078, 17.62], [1.239, 6.958, 12.812], [6.234, 6.214, 16.109], [3.962, 4.56, 15.595], [4.372, 1.661, 18.458], [9.694, 3.658, 17.151], [4.508, 6.3, 15.735], [1.636, 0.406, 14.827], [8.619, 0.092, 14.522], [0.243, 1.135, 16.263], [6.527, 10.212, 18.775], [0.928, 5.655, 14.076], [3.974, 7.424, 17.134], [1.441, 3.269, 18.351], [2.593, 9.47, 16.057]]}, "structure_after_r2SCAN": {"cell_angstrom": [10.5, 10.5, 30.0], "elements": "O O O Si O Si Si Si O O O O O O Si O Si Si O O O O O O Si O Si O O Si Si Si O Si O O O Si Si O O O O O O O O Si O O O Si O Si O O O O O O Si O Si O Si O Si O Si O Si O O O O O O O Hf O O O O O O Hf Hf Hf O Hf O Hf O O Hf O O O O O O O O O O Hf O O Hf O O O O Hf O Hf Hf O O O O Hf O Hf O O Hf O O O Hf Hf O O Hf Hf Hf Hf O Hf Hf O O Hf Ti O O Mo O O Mo O O O O Ti O Mo O O O O O Mo Ti O O O Ti O O O", "tags": "1010001111111110011110001100010101011111001110111010111000000010011100001121121121221222111112221212112112221122111122222121122111112122222122211111111111111111111111111111", "positions_angstrom": [[5.622, 7.527, 11.55], [4.009, 0.845, 5.931], [0.895, 4.324, 12.663], [4.506, 9.771, 6.046], [3.148, 3.468, 6.398], [2.521, 4.906, 6.995], [2.987, 4.874, 9.905], [9.172, 2.948, 9.412], [4.766, 9.839, 12.392], [9.315, 5.153, 11.303], [8.822, 2.607, 13.545], [9.096, 0.613, 11.705], [1.458, 5.265, 10.307], [1.81, 6.809, 15.361], [5.616, 3.18, 12.313], [4.399, 2.02, 8.291], [7.486, 9.611, 6.237], [4.089, 2.088, 9.933], [3.189, 0.999, 13.469], [3.386, 0.788, 10.661], [7.358, 9.277, 12.2], [7.993, 0.663, 6.096], [10.472, 0.589, 6.48], [8.596, 8.468, 5.823], [5.908, 9.106, 11.541], [6.944, 5.644, 10.178], [9.773, 7.464, 6.379], [3.448, 8.718, 5.334], [9.188, 4.302, 8.508], [3.357, 0.061, 12.116], [3.411, 1.947, 6.993], [7.788, 4.608, 11.075], [0.634, 7.739, 5.489], [9.408, 1.141, 13.217], [2.069, 1.305, 7.652], [2.102, 9.514, 12.254], [10.007, 8.784, 12.381], [8.813, 9.514, 11.574], [0.315, 4.434, 11.165], [6.06, 2.188, 13.575], [2.666, 6.396, 6.286], [0.243, 10.16, 8.876], [8.884, 8.89, 10.073], [3.035, 3.284, 10.149], [6.772, 4.326, 12.317], [9.349, 5.873, 6.306], [5.862, 9.747, 10.033], [0.992, 8.332, 11.917], [0.908, 8.092, 10.306], [8.902, 1.745, 8.374], [5.385, 2.453, 10.87], [9.834, 4.478, 7.02], [4.242, 5.635, 10.597], [1.436, 8.318, 15.726], [10.511, 3.028, 10.348], [1.863, 9.152, 7.175], [10.144, 7.732, 7.956], [6.03, 9.548, 5.464], [9.42, 3.087, 6.214], [0.948, 4.583, 7.168], [9.185, 1.55, 6.774], [3.348, 5.159, 8.352], [5.586, 6.504, 10.31], [7.209, 9.273, 7.8], [2.166, 7.961, 6.06], [4.21, 3.652, 12.961], [10.284, 8.662, 9.275], [7.906, 3.15, 10.373], [1.078, 0.036, 7.536], [4.611, 9.432, 7.643], [5.838, 8.989, 8.598], [5.655, 7.423, 8.986], [0.818, 4.216, 20.508], [8.479, 4.509, 19.948], [1.871, 4.202, 24.17], [1.463, 3.918, 15.174], [1.791, 0.512, 18.465], [4.31, 0.693, 24.22], [7.464, 9.421, 20.017], [2.728, 1.656, 15.833], [1.906, 2.456, 22.213], [3.204, 3.8, 20.22], [1.87, 0.702, 24.166], [7.122, 7.697, 24.17], [0.714, 0.601, 20.698], [5.747, 4.196, 22.696], [0.499, 4.199, 22.694], [8.415, 5.946, 23.794], [5.951, 0.807, 20.656], [8.105, 2.29, 20.256], [5.161, 10.502, 16.269], [9.986, 7.777, 18.713], [0.547, 8.463, 17.081], [4.312, 4.195, 24.22], [5.747, 0.695, 22.697], [9.56, 0.698, 24.222], [9.911, 2.475, 19.325], [1.908, 9.447, 22.212], [0.541, 1.169, 13.389], [9.563, 4.197, 24.22], [9.119, 6.051, 17.691], [0.716, 8.307, 20.198], [9.878, 2.45, 22.404], [7.923, 1.123, 16.497], [4.15, 7.009, 14.003], [8.414, 9.445, 23.796], [9.884, 9.45, 22.406], [4.63, 2.445, 22.407], [4.238, 2.682, 14.706], [5.952, 6.253, 18.453], [7.157, 5.948, 22.211], [9.882, 5.948, 22.401], [3.262, 7.016, 20.356], [4.866, 2.33, 19.978], [8.409, 7.524, 20.021], [10.04, 4.42, 18.748], [8.412, 2.447, 23.797], [4.632, 9.444, 22.404], [7.158, 9.442, 22.213], [7.122, 4.199, 24.167], [1.872, 7.696, 24.164], [9.304, 9.794, 16.101], [1.908, 5.944, 22.208], [3.354, 0.026, 17.333], [5.807, 2.448, 15.984], [4.632, 5.945, 22.404], [0.496, 0.701, 22.697], [3.625, 9.107, 18.783], [6.766, 2.306, 18.739], [3.264, 1.117, 20.415], [2.149, 9.739, 20.143], [1.562, 2.22, 19.959], [9.564, 7.695, 24.216], [8.914, 9.387, 18.227], [0.499, 7.696, 22.692], [5.75, 7.694, 22.697], [3.163, 5.944, 23.792], [3.162, 2.447, 23.795], [4.312, 7.694, 24.22], [7.022, 5.942, 20.097], [3.163, 9.444, 23.794], [7.156, 2.446, 22.214], [7.119, 0.696, 24.167], [8.363, 6.124, 15.807], [4.475, 7.251, 18.763], [0.487, 9.287, 14.765], [0.885, 6.022, 18.947], [0.934, 2.816, 16.414], [9.819, 5.888, 14.491], [7.744, 4.139, 15.437], [2.421, 5.472, 19.909], [5.897, 4.143, 20.59], [5.867, 7.768, 20.48], [8.552, 0.445, 20.501], [3.385, 5.598, 18.421], [7.549, 2.522, 14.912], [8.465, 8.108, 15.757], [6.251, 1.027, 17.283], [1.346, 6.991, 12.714], [6.364, 6.352, 15.432], [4.102, 4.572, 15.531], [4.46, 1.599, 18.112], [9.873, 3.555, 16.815], [4.594, 6.33, 15.471], [1.653, 0.421, 14.559], [8.737, 0.201, 14.352], [0.348, 1.1, 15.996], [6.47, 10.097, 18.374], [0.971, 5.68, 13.94], [4.209, 7.461, 16.873], [1.622, 3.29, 18.033], [2.634, 9.457, 15.737]]}, "run_times": ["melt and quench of 2 cells with the learned potential PET-MAD, 64 runs (172 atoms): 2,129 to 6,232 s each on 4 vCPUs (AMD EPYC, Intel Xeon).", "r²SCAN relaxation, 128 runs (172 atoms): 163 to 1,168 s each on 16 vCPUs (AMD EPYC, Intel Xeon).", "HSE06 single point, 4 runs (172 atoms): 788 to 1,011 s each on 16 vCPUs (AMD EPYC)."]}